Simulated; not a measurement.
{"formula": "TiCo2", "space_group": "P6_3/mmc", "property": "magnetic ground state among collinear orders", "method": {"name": "r²SCAN", "program": "dft", "known_error": "On metals of V to Ni other than oxides and halides in our tests, it told rightly whether a magnet has a net moment or is an antiferromagnet in 82 of 96, made strong magnets' net moments 14% too large on average, and gave moments to 13 of 22 that have no magnetic order. Its competing phases and elements may have used one too. Put on one zero, their energies agreed within 0.13 meV per atom in nine of ten, but about one magnetic run in fifty ended in another state."}, "notes": ["The moments are spins alone, and a site's is that within a sphere whose radius is about 0.4 of its atom's shortest bond.", "A label such as Ti1 counts that element's sites, in the structure's order.", "Moments that are too large can reverse the polarisation's sign, as they do in iron.", "r²SCAN puts the magnetic metals Cr, Fe and Co too low in energy beside many of their compounds, so one that has been made can seem unstable, most of all where that element is among its competing phases.", "In our tests r²SCAN made most magnetic metals' net moments too large, a few by over half. A weak moment can be several times too large, and even a large one may not be real."], "caution": "Some of these results are doubtful; see the notes after them.", "values": {"magnetic_order": "ferrimagnetic", "kind_of_order_is_decided_in_this_method": false, "net_moment_μB_per_formula_unit": 2.0, "magnetisation_T": 0.62, "site_moments_μB": {"Ti1": -0.65, "Ti2": -0.81, "Co1": 1.64, "Co2": 1.56, "Co3": 1.56}, "spin_polarisation_at_fermi_level_percent": -38, "list_of_orders": [{"order": "the ground state's order (spins opposed in none of the Co1–Co2 pairs at 2.37 Å, none of the Co1–Co3 pairs at 2.37 Å, all of the Co3–Ti1 pairs at 2.75 Å and all of the Co1–Ti2 pairs at 4.33 Å)", "energy_meV_per_magnetic_atom": 0}, {"order": "spins opposed in half of the Co1–Co2 pairs at 2.37 Å, none of the Co1–Co3 pairs at 2.37 Å, all of the Co3–Ti1 pairs at 2.75 Å and all of the Co1–Ti2 pairs at 4.33 Å (0.4 to 0.8 μB on only 3/4 of the Ti)", "energy_meV_per_magnetic_atom": 40}, {"order": "spins opposed in none of the Co1–Co2 pairs at 2.37 Å, half of the Co1–Co3 pairs at 2.37 Å, half of the Co3–Ti1 pairs at 2.75 Å and all of the Co1–Ti2 pairs at 4.33 Å (0.3 to 0.8 μB on only 3/4 of the Ti)", "energy_meV_per_magnetic_atom": 41}]}, "structure": {"cell": {"a": 4.733, "c": 15.403}, "sites": [["Ti", "4e", 0, 0, 0.0942], ["Ti", "4f", "1/3", "2/3", 0.1554], ["Co", "4f", "1/3", "2/3", 0.6254], ["Co", "6g", 0.5, 0, 0], ["Co", "6h", 0.836, 0.672, 0.25]], "relaxed_in": "r²SCAN", "starting_structure": "a calculated one from the Materials Project"}, "ground_state": {"method": "r²SCAN", "program": "dft", "energy_above_hull_meV_per_atom": 50}, "notes_on_the_results": {"notes": ["By their coarse meshes of k-points, the list's energies can be several meV off.", "The polarisation is averaged over about 0.1 eV, and is negative since it favours the minority spin.", "The magnetic order is undecided, since a search that included doubled cells couldn't be completed, and an order in one may lie lower. The values are for the lowest order that was found without doubling the cell.", "This is the lowest state found from 82 collinear starts (one more did not converge). The list's distances and energies, per Co, are from rougher runs with fewer k-points, on the structure relaxed from parallel spins. Some spins of a parallel start turned over by themselves, so there is no relaxed parallel state to compare with. The list leaves out further states, from +42 up."]}}